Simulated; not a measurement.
{"formula": "Ta2Ni3Rh3", "space_group": "Pmmm", "property": "optical response and colour of a metal", "method": {"name": "r²SCAN", "program": "dft", "known_error": "In our tests on 21 metals, its reflectance near 633 nm missed the measured one by 4 percentage points in the median, but by 19 to 28 in copper, TiN and AuAl₂, and in an earlier test by 38 in VN."}, "notes": ["The spectrum is that of independent particles, without local fields or spin–orbit coupling. The free electrons' damping isn't calculated, but taken as 0.1 eV. The transitions between bands are smeared by 0.1 eV, and their lifetimes, which would smooth peaks and dips, are left out.", "A reflectance is a flat surface's at normal incidence, and the colour is that of its mirror reflection in daylight. They and ε are means over polarisations. The film is free-standing and has that mean ε, and the sunlight is AM1.5G. The sphere is far smaller than the wavelength, and a value for a range is a mean over photon energy.", "The lowest plasmon is taken as the first energy at which ε₁ rises through zero with an ε₂ under 2, or under 5 if that zero is sharp. The strongest peak of energy loss can lie far higher. Over 8 eV ε₁ often grazes zero, so the plasmon can be many eV wide, and another zero could have counted. Its energy hasn't been tested against measurement."], "values": {"unscreened_plasma_energy_of_free_electrons_eV": 3.3, "least_unscreened_plasma_energy_over_polarisations_eV": 2.87, "polarisation_of_plasmon_and_onset": "along b", "lowest_plasmon_eV": 9.6, "interband_onset_eV": null, "reflectance_percent": {"450 nm": 60, "550 nm": 63, "633 nm": 60, "650 nm": 60}, "permittivity_at_633_nm": {"ε1": 19, "ε2": 40}, "interband_ε2": {"0.5 eV": 26, "0.75 eV": 24, "1 eV": 33, "1.25 eV": 40, "1.5 eV": 33, "2 eV": 40, "3 eV": 31, "5 eV": 9.5}, "colour_CIELAB": {"L*": 83, "a*": -2, "b*": 1, "C*": 2}, "sunlight_absorbed_by_an_opaque_piece_percent": 40, "daylight_through_a_10_nm_film_percent": 9, "width_of_hyperbolic_range_eV": 0.0, "absorption_of_a_small_sphere_in_water_um2_per_um3": {"400 to 700 nm": 6.8, "700 to 1350 nm": 2.6}, "mean_interband_ε2_from_800_to_2500_nm": 32}, "structure": {"cell": {"a": 3.793, "b": 3.799, "c": 7.378}, "sites": [["Ta", "2q", 0, 0, 0.2475], ["Ni", "1e", 0, 0.5, 0], ["Ni", "2t", 0.5, 0.5, 0.2463], ["Rh", "1b", 0.5, 0, 0], ["Rh", "1d", 0.5, 0, 0.5], ["Rh", "1g", 0, 0.5, 0.5]], "relaxed_in": "r²SCAN", "starting_structure": "a calculated one from the Alexandria database"}, "ground_state": {"method": "r²SCAN", "program": "dft", "energy_above_hull_meV_per_atom": 5, "magnetic_order": "none"}, "notes_on_the_results": {"notes": ["The free electrons' plasma energy is 3.30 eV (3.3 along a, 3.7 along b and 2.9 along c). The plasmon is given for light polarised along b, where the crystal conducts best. That polarisation's ε₁ first rises through zero at 0.52 eV, but with an ε₂ of 34 that is too damped to count as a plasmon. The lowest zero that is sharp, or has little loss, is the plasmon at 9.60 eV.", "Up to 8 eV, the mean ε₂ of the transitions between bands has local peaks of 40 at 1.3 eV and 43 at 2.2 eV. For light polarised along b, the ε₂ of the transitions between bands is already over 1 at 0.3 eV, the lowest energy that is looked at, so no onset is given. A clear window, in which it stays under 1 just above the plasmon, is looked for only where the plasmon lies under 5 eV.", "At 633 nm, depending on the polarisation, it reflects 61% along a, 61% along b and 59% along c, a contrast of 2 points.", "The absorption of a small sphere of it in water has no strong, clear peak between 0.5 and 5 eV, but rises to 48 μm² per μm³ by 5 eV. The sphere's plasmon needs ε₁ near −3.5 and a small ε₂.", "From 2.77 eV to 3.14 eV, ε₁ is negative for one polarisation and positive for another, and that is the widest of several such stretches. But to count as hyperbolic it has to be larger in size than ε₂ in both, and no such range is 0.05 eV wide. Within that stretch it comes nearest at 2.91 eV, where ε is 1.6 + 31i along a, 2.4 + 28i along b and −3.0 + 36i along c."]}, "run_times": {"this_property": ["r²SCAN single point with independent-particle optics (8 atoms, 512 k-points, 74 empty bands, k·p interpolation between the k-points): 33 min on 4 vCPUs (AMD EPYC)."]}}